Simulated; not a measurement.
{"formula": "C12H9EuN2O8", "space_group": "Cc", "property": "relaxed structure and formation energy", "method": {"name": "r²SCAN+rVV10", "program": "dft", "known_error": "On molecular and organic crystals with hydrogen in our tests, none with a Hubbard U, it put 14 formation energies 0.1 eV per atom below their measured enthalpies, and made volumes 5% too small, on average. Its competing phases and elements may have used one too. Put on one zero, their energies agreed within 0.13 meV per atom in nine of ten, but about one magnetic run in fifty ended in another state."}, "notes": ["The hull is built from a list of measured and predicted phases of these elements, in the same method. Most of those were relaxed by a learned potential and then loosely by DFT, which in a few left the potential's cell as it was.", "The formation energy leaves out zero-point energy, which matters with so much hydrogen.", "An organic compound can lie far above the hull and still keep, since its bonds change only over high barriers.", "The groups are judged by their atoms' distances, and leave out bonds to metals.", "A label such as N1 counts that element's sites, in the structure's order.", "Our list of phases has no other structure of this formula, so none was compared.", "r²SCAN puts Eu's filled 4f levels too high, which narrows the gap of a compound of divalent Eu or closes it, and its volume can be 5% too small. It also binds trivalent Eu too weakly, by about 0.6 eV for each Eu atom beyond its usual error, in our test against measurement.", "Beside the open 4f shell of trivalent Ce, Eu or Yb, the gap in r²SCAN+rVV10 usually opens at the 4f levels, and was 4 to 8 times too narrow in our tests on five oxides.", "r²SCAN+rVV10 can choose the wrong magnetic order, or give one to a crystal that really has none."], "caution": "Some of these results are doubtful; see the notes after them.", "structure": {"cell": {"a": 17.753, "b": 10.293, "c": 7.255, "beta": 97.44}, "sites": [["N", "4a", 0, 0.0881, 0], ["N", "4a", 0.0279, 0.3178, 0.8656], ["H", "4a", 0.1154, 0.2161, 0.4103], ["H", "4a", 0.1102, 0.41, 0.2327], ["H", "4a", 0.2037, 0.0915, 0.8848], ["H", "4a", 0.2267, 0.4495, 0.8055], ["H", "4a", 0.2379, 0.1386, 0.3291], ["H", "4a", 0.2583, 0.2221, 0.1619], ["H", "4a", 0.2829, 0.1972, 0.7504], ["H", "4a", 0.3374, 0.0799, 0.7346], ["H", "4a", 0.4869, 0.2637, 0.0197], ["Eu", "4a", 0.3942, 0.2406, 0.4573], ["C", "4a", 0.0123, 0.1429, 0.4988], ["C", "4a", 0.0364, 0.4401, 0.8107], ["C", "4a", 0.0685, 0.1031, 0.9428], ["C", "4a", 0.0824, 0.1316, 0.439], ["C", "4a", 0.0879, 0.2384, 0.8972], ["C", "4a", 0.1068, 0.4913, 0.7827], ["C", "4a", 0.1128, 0.0086, 0.4129], ["C", "4a", 0.1628, 0.2858, 0.8826], ["C", "4a", 0.1702, 0.4143, 0.8209], ["C", "4a", 0.3993, 0.4658, 0.1097], ["C", "4a", 0.4662, 0.0192, 0.7775], ["C", "4a", 0.4733, 0.4701, 0.0321], ["O", "4a", 0.1796, 0.0022, 0.3514], ["O", "4a", 0.2237, 0.2149, 0.9262], ["O", "4a", 0.2675, 0.2137, 0.2976], ["O", "4a", 0.3097, 0.1497, 0.6618], ["O", "4a", 0.3609, 0.4307, 0.6064], ["O", "4a", 0.3807, 0.3604, 0.1782], ["O", "4a", 0.4049, 0.0313, 0.3199], ["O", "4a", 0.4701, 0.1303, 0.7089]], "relaxed_in": "r²SCAN+rVV10", "before_relaxation": {"source": "a measured one from the Crystallography Open Database", "space_group": "Cc", "cell": {"a": 17.909, "b": 10.264, "c": 7.456, "beta": 96.96}, "sites": [["N", "4a", 0, 0.0879, 0], ["N", "4a", 0.0279, 0.3181, 0.8639], ["H", "4a", 0.1091, 0.208, 0.4199], ["H", "4a", 0.1116, 0.4243, 0.2422], ["H", "4a", 0.1979, 0.1042, 0.9061], ["H", "4a", 0.2171, 0.4463, 0.8118], ["H", "4a", 0.2536, 0.1544, 0.3593], ["H", "4a", 0.2554, 0.2004, 0.1878], ["H", "4a", 0.2829, 0.2036, 0.7005], ["H", "4a", 0.3256, 0.0926, 0.7266], ["H", "4a", 0.4918, 0.2737, 0.0204], ["Eu", "4a", 0.396, 0.2403, 0.4541], ["C", "4a", 0.0124, 0.1449, 0.5021], ["C", "4a", 0.037, 0.4404, 0.8086], ["C", "4a", 0.0691, 0.1006, 0.9422], ["C", "4a", 0.0822, 0.1334, 0.442], ["C", "4a", 0.088, 0.2375, 0.8967], ["C", "4a", 0.107, 0.4912, 0.7845], ["C", "4a", 0.1124, 0.0115, 0.4144], ["C", "4a", 0.1619, 0.2876, 0.8836], ["C", "4a", 0.1696, 0.4136, 0.8246], ["C", "4a", 0.3998, 0.4671, 0.1116], ["C", "4a", 0.4668, 0.0208, 0.7716], ["C", "4a", 0.4739, 0.469, 0.0345], ["O", "4a", 0.1799, 0.0042, 0.3539], ["O", "4a", 0.2238, 0.2128, 0.9277], ["O", "4a", 0.2715, 0.21, 0.2963], ["O", "4a", 0.3124, 0.1535, 0.6576], ["O", "4a", 0.3618, 0.4307, 0.6019], ["O", "4a", 0.383, 0.3616, 0.1863], ["O", "4a", 0.406, 0.0313, 0.3167], ["O", "4a", 0.4704, 0.1281, 0.6982]]}}, "values": {"formation_energy_eV_per_atom": -0.726, "energy_above_hull_meV_per_atom": 171, "cohesive_energy_eV_per_atom": 5.36, "band_gap_eV": 0.06, "gap_is_direct": false, "least_direct_gap_eV": 0.1, "density_g_per_cm3": 2.33, "volume_Å3_per_atom": 10.27, "magnetic_order": "ferromagnetic", "kind_of_order_is_decided_in_this_method": false, "net_moment_μB_per_formula_unit": 6.02, "covalent_groups_of_non_metals_per_formula_unit": {"C12H5N2O6": 1, "H2O": 2}, "dimensions_of_bonding": 2, "is_polar": true, "nearest_neighbours_Å": {"H–O": 0.98, "H–C": 1.08, "C–O": 1.25, "N–C": 1.33, "Eu–O": 2.35}, "neighbours": {"N1 and N2": "2 C at 1.33 to 1.34 Å (121° apart) and 1 Eu at 2.57 to 2.62 Å", "H1, H2, H4 and H9": "1 C at 1.08 to 1.09 Å", "H3": "2 O at 1.07 and 1.34 Å (172° apart)", "H5 and H7": "1 O at 0.98 Å, facing 1 O at 1.76 Å (O–H···O 156 to 172°)", "H6 and H8": "1 O at 0.98 Å, facing 1 O at 1.71 to 1.74 Å (O–H···O 163 to 167°)", "Eu": "6 O at 2.35 to 2.43 Å and 2 N at 2.57 and 2.62 Å", "C1, C4, C6 and C9": "1 H at 1.08 to 1.09 Å and 2 C at 1.37 to 1.41 Å (C–C–C 118 to 120°)", "C2, C3, C5 and C12": "1 N at 1.33 to 1.34 Å and 2 C at 1.39 to 1.49 Å", "C7 and C8": "1 O at 1.31 to 1.32 Å and 2 C at 1.40 to 1.43 Å", "C10 and C11": "2 O at 1.25 to 1.28 Å (124 to 125° apart) and 1 C at 1.48 to 1.49 Å", "O1": "1 H at 1.07 Å and 1 C at 1.32 Å", "O2": "1 C at 1.31 Å and 1 H at 1.34 Å", "O3 and O4": "2 H at 0.98 Å (105 to 106° apart) and 1 Eu at 2.41 to 2.43 Å", "O5, O6, O7 and O8": "1 C at 1.25 to 1.28 Å and 1 Eu at 2.35 to 2.41 Å"}, "lowest_mixture_of_other_formulas": [{"formula": "NH4HCO3", "space_group": "Pccn", "share_of_atoms": 0.469, "formation_energy_eV_per_atom": -0.965, "structure_is_from": "the Materials Project"}, {"formula": "C", "share_of_atoms": 0.289}, {"formula": "EuCO3", "space_group": "Pnma", "share_of_atoms": 0.156, "formation_energy_eV_per_atom": -2.442, "structure_is_from": "the Materials Project"}, {"formula": "NH4CH2O2N", "space_group": "Ibam", "share_of_atoms": 0.086, "formation_energy_eV_per_atom": -0.731, "structure_is_from": "the Materials Project"}], "energy_above_that_mixture_meV_per_atom": 171}, "measured": ["Measured at an unlisted temperature: a = 17.909 Å, b = 10.264 Å, c = 7.456 Å and β = 96.96° (Ji et al., RSC Adv., 2014; COD 7218959). The relaxed volume is 3.4% smaller. In the measured cell, the relaxed fractional coordinates put every atom but H within 0.08 Å of its measured place, and every H within 0.38 Å. A measured place of H is often rough, above all where it was found with X-rays, which hardly see H and put it too near the atom that it is bonded to."], "notes_on_the_results": {"notes": ["DFT reaches this structure both by itself and after a learned potential has taken the relaxation's first steps. No distortion of lower symmetry was looked for, except any that an order of spins or orbitals brings, so the crystal may be unstable against one.", "The lowest orders that were compared lie within 1 meV per magnetic atom of each other, so in this method the crystal would order only below about 10 K, if at all, unless other pairs of spins couple more strongly.", "The strongest bonds, judged by their lengths, form layers, and the shortest contact between those is H–O at 1.74 Å. Between atoms other than H it is O–O at 2.69 Å.", "The formation energy is relative to N₂ molecules, H₂ molecules, distorted bcc Eu (antiferromagnetic in r²SCAN+rVV10), graphite and O₂ molecules.", "Its Eu has a moment of about 6 μB, which marks it as trivalent, or nearly so. The real trivalent ion has no moment in its ground state, since its orbital moment, which is left out here, cancels its spin. r²SCAN+rVV10 also puts its one empty majority-spin 4f level at or just above the Fermi level, which closes any real gap or makes it far too narrow.", "The magnetic order is undecided, since the lowest states are too close to rank with confidence.", "The band gap is indirect, from the zone-boundary point k = (0.5, 0.5, 0) to the zone-boundary point k = (1, 0, 0). Both edges of the gap belong to the majority spin. The least direct gap within one spin lies at a point near k = (0.5, 0.38, 0.02). Here k is in the reciprocal axes of the conventional cell."]}, "run_times": {"relaxation_and_ground_state": ["The learned potential PET-OMat, first guess at the structure, which DFT may not use (64 atoms): 23 s on 4 vCPUs (Intel Xeon).", "r²SCAN+rVV10 single point, 13 runs (spin-polarised): from 35 s (64 atoms, 18 k-points) to 2.0 min (128 atoms, 30 k-points, light settings) on 16 vCPUs (AMD EPYC), summing to 17 min.", "r²SCAN+rVV10 relaxation, 5 runs (64 atoms, spin-polarised): from 1.7 min (24 k-points, 9 steps) to 6.1 min (60 k-points, 13 steps) on 16 vCPUs (AMD EPYC), summing to 17 min.", "r²SCAN+rVV10 relaxation, 2 runs (128 atoms, 120 k-points, spin-polarised, 2 steps): 4.0 to 5.1 min each on 32 vCPUs (AMD EPYC).", "r²SCAN+rVV10 single point with band energies, 2 runs (64 atoms, 240 k-points, spin-polarised): 4.8 min (bands at 29 k-points) and 7.3 min (bands at 125 k-points) on 16 vCPUs (AMD EPYC).", "Together these used 17 vCPU-hours."]}}